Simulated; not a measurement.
{"formula": "SrLaZn4", "space_group": "Pmmm", "property": "optical response and colour of a metal", "method": {"name": "r²SCAN", "program": "dft", "known_error": "In our tests on 21 metals, its reflectance near 633 nm missed the measured one by 4 percentage points in the median, but by 19 to 28 in copper, TiN and AuAl₂, and in an earlier test by 38 in VN."}, "notes": ["The spectrum is that of independent particles, without local fields or spin–orbit coupling. The free electrons' damping isn't calculated, but taken as 0.1 eV. The transitions between bands are smeared by 0.1 eV, and their lifetimes, which would smooth peaks and dips, are left out.", "A reflectance is a flat surface's at normal incidence, and the colour is that of its mirror reflection in daylight. They and ε are means over polarisations. The film is free-standing and has that mean ε, and the sunlight is AM1.5G. The sphere is far smaller than the wavelength, and a value for a range is a mean over photon energy.", "r²SCAN misplaces the f levels of La, so the transitions from or to them are unreliable.", "The lowest plasmon is taken as the first energy at which ε₁ rises through zero with an ε₂ under 2, or under 5 if that zero is sharp. The strongest peak of energy loss can lie far higher. Over 8 eV ε₁ often grazes zero, so the plasmon can be many eV wide, and another zero could have counted. Its energy hasn't been tested against measurement."], "values": {"unscreened_plasma_energy_of_free_electrons_eV": 4.25, "least_unscreened_plasma_energy_over_polarisations_eV": 3.91, "polarisation_of_plasmon_and_onset": "along a", "lowest_plasmon_eV": 11.4, "interband_onset_eV": null, "reflectance_percent": {"450 nm": 59, "550 nm": 62, "633 nm": 67, "650 nm": 69}, "permittivity_at_633_nm": {"ε1": -9.1, "ε2": 8.7}, "interband_ε2": {"0.5 eV": 76, "0.75 eV": 51, "1 eV": 41, "1.25 eV": 28, "1.5 eV": 16, "2 eV": 8.4, "3 eV": 3.8, "5 eV": 5.9}, "plasmonic_quality_−ε1/ε2_at_633_nm": 1.0, "colour_CIELAB": {"L*": 83, "a*": 1, "b*": 3, "C*": 3}, "sunlight_absorbed_by_an_opaque_piece_percent": 31, "daylight_through_a_10_nm_film_percent": 41, "width_of_hyperbolic_range_eV": 0.0, "absorption_of_a_small_sphere_in_water_um2_per_um3": {"400 to 700 nm": 39, "700 to 1350 nm": 4.3}, "mean_interband_ε2_from_800_to_2500_nm": 40}, "structure": {"cell": {"a": 4.071, "b": 4.515, "c": 7.827}, "sites": [["Sr", "1a", 0, 0, 0], ["La", "1g", 0, 0.5, 0.5], ["Zn", "2s", 0.5, 0, 0.3357], ["Zn", "2t", 0.5, 0.5, 0.1701]], "relaxed_in": "r²SCAN", "starting_structure": "a calculated one from the Alexandria database"}, "ground_state": {"method": "r²SCAN", "program": "dft", "energy_above_hull_meV_per_atom": 23, "magnetic_order": "none"}, "notes_on_the_results": {"notes": ["The free electrons' plasma energy is 4.25 eV (4.8 along a, 3.9 along b and 4.0 along c). The plasmon is given for light polarised along a, where the crystal conducts best. That polarisation's ε₁ first rises through zero at 3.83 eV, but with an ε₂ of 4.7 that is too damped to count as a plasmon. With such a loss a zero counts only if its width is under a fifth of its energy, and this one's width is more than that energy. The lowest zero that is sharp, or has little loss, is the plasmon at 11.40 eV. By axis, the lowest plasmons are: none under 8 eV (a zero at 3.83 eV is too damped) along a, none under 8 eV (a zero at 3.41 eV is too damped) along b and 3.29 eV along c.", "Up to 8 eV, the mean ε₂ of the transitions between bands has a local peak of 7.3 at 4.4 eV. For light polarised along a, the ε₂ of the transitions between bands is already over 1 at 0.3 eV, the lowest energy that is looked at, so no onset is given. A clear window, in which it stays under 1 just above the plasmon, is looked for only where the plasmon lies under 5 eV.", "At 633 nm, by axis, ε is −5.5 + 10i along a, −10 + 7.7i along b and −11 + 8.1i along c. Depending on the polarisation, it reflects 57% along a, 72% along b and 74% along c, a contrast of 17 points.", "Between 0.5 and 5 eV, a small sphere of it in water absorbs with its most prominent peak at 3.07 eV, where its cross-section for each volume is 96 μm² per μm³ and ε is −2.7 + 2.6i for the polarisation that absorbs most. The sphere's plasmon needs ε₁ near −3.5 and a small ε₂.", "From 4.42 eV to 5.13 eV, ε₁ is negative for one polarisation and positive for another, and that is the widest of several such stretches. But to count as hyperbolic it has to be larger in size than ε₂ in both, and no such range is 0.05 eV wide. Within that stretch it comes nearest at 4.80 eV, where ε is 0.54 + 4.7i along a, −1.4 + 6.5i along b and −2.3 + 7.2i along c.", "The remaining notes are on the crystal's structure and ground state.", "Another structure of this formula, one built by analogy with a form of SrErZn₄, in space group P6/mmm, lies 22 meV per atom below the crystal."]}, "run_times": {"this_property": ["r²SCAN single point with independent-particle optics (6 atoms, 392 k-points, 196-point k-mesh for the optics, 95 bands, k·p interpolation between the k-points): 56 s on 4 vCPUs (AMD EPYC)."]}}